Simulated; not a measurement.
{"formula": "KUWO6", "space_group": "Imma", "property": "refractive index and optical absorption", "method": {"name": "r²SCAN+U by independent particles, moved to HSE06's gap, without excitons, local fields, phonons or spin–orbit coupling", "program": "dft", "known_error": "We have no test on magnets, and in our tests on 54 other crystals with direct gaps over 1.2 eV, it missed the refractive index measured below the gap by 3% on average."}, "notes": ["In a magnet one shift for all transitions is crude, and those within an ion's own shell, which colour many such crystals, are missing. With uranium, spin–orbit coupling could lower the edge by anything from almost nothing to about 1.2 eV, and no value from this spectrum is corrected for that. If p, d or f levels of uranium and W form a band edge, spin–orbit coupling mixes them, which can brighten a weak or forbidden transition, though not one that parity forbids, and can shrink the spread between polarisations. r²SCAN+U misplaces the f levels of uranium, so the transitions from or to them are unreliable.", "Spin–orbit coupling, which is left out, splits a partly filled f shell, and may change the gap and this spectrum markedly.", "The onsets share the error of HSE06's gap. We have no test on such magnets, and in our tests on four magnetic dioxides of actinides HSE06 missed the measured gap by 0.3 eV on average.", "The remaining notes are on the crystal's structure and ground state.", "The ground state's moments on uranium are the spins alone, without the orbital moments that spin–orbit coupling brings. The real moments on uranium, and their order, may be quite different, or they may vanish.", "In our tests on UO₂, CeO₂ and CeF₃, the gap in r²SCAN+U was about 1 to 3 eV too narrow (against the measured gaps in Chen and Kaltsoyannis, J. Phys. Chem. C 126, 11426, 2022; Lukens et al., Chemical Science, 2023; and Itoh et al., Journal of Luminescence, 2009).", "With spin–orbit coupling a gap in r²SCAN+U is usually too narrow, so it needn't be nearer the real one than the gap without.", "r²SCAN+U can choose the wrong magnetic order, or give one to a crystal that really has none."], "caution": "The crystal's structure or ground state is in some doubt; see the notes after the results.", "values": {"refractive_index_at_long_wavelengths": 2.02, "electronic_permittivity": 4.09, "refractive_index_at_589_nm": 2.1, "refractive_index_at_589_nm_by_polarisation": {"along a": 2.08, "along b": 2.11, "along c": 2.11}, "birefringence_at_long_wavelengths": 0.024, "birefringence_at_589_nm": 0.022, "abbe_number": null, "onset_of_direct_absorption_at_1_per_μm_eV": 4.09, "onset_above_band_gap_eV": 1.56, "onset_of_direct_absorption_at_10_per_μm_eV": 4.26, "direct_absorption_at_589_nm_per_μm": 0, "efficiency_of_an_ideal_solar_cell_0.5_μm_thick_by_direct_absorption_percent": 0.5}, "structure": {"cell": {"a": 7.398, "b": 7.738, "c": 10.869}, "sites": [["K", "4e", 0, 0.25, 0.6509], ["U", "4a", 0, 0, 0], ["W", "4c", 0.25, 0.25, 0.25], ["O", "4e", 0, 0.25, 0.2947], ["O", "4e", 0, 0.25, 0.9191], ["O", "16j", 0.205, 0.074, 0.131]], "relaxed_in": "r²SCAN+U (U = 1 eV on uranium and 3 eV on W)", "starting_structure": "a calculated one from the Alexandria database"}, "ground_state": {"method": "r²SCAN+U", "program": "dft", "energy_above_hull_meV_per_atom": 60, "magnetic_order": "antiferromagnetic"}, "notes_on_the_results": {"notes": ["Every transition is moved up by 0.96 eV, which makes the least direct gap 2.53 eV, as in HSE06. That is also its band gap.", "The transition across r²SCAN+U's least direct gap is forbidden or nearly so: its Kane energy 2|p|²/m is under 0.01 eV. The first transition at that point whose mean Kane energy is 1 eV or more lies 1.72 eV higher.", "Direct absorption that is under 1 per μm, but can still matter in a thick piece, begins at the least direct gap of 2.53 eV.", "Some polarisation reaches 1 per μm at 3.91 eV, and at 4.21 eV all of them do, a spread of 0.30 eV. By axis, it is first reached at 4.21 eV along a, 4.10 eV along b and 3.91 eV along c.", "Up to 10 eV, the mean ε₂, smoothed by 0.1 eV, has a peak of 7.4 at 5.1 eV.", "The mean index rises by 0.0613 from 656 to 486 nm, for an Abbe number of 17.9, which doesn't count, since the crystal absorbs at or near those wavelengths.", "Sunlight (AM1.5G) offers 5.9 mA/cm² above the band gap of 2.53 eV, of which a film 500 nm thick on a mirror, with no reflection at its front, absorbs 0.3. With only the radiative loss of a perfect absorber with that gap, a film's efficiency would be 0.5%.", "The remaining notes are on the crystal's structure and ground state.", "The ground state's band edges weren't searched for again with spin–orbit coupling, so its gap with that may be too wide."]}, "run_times": {"this_property": ["HSE06 single point with band energies, 2 runs (36 atoms, 18 k-points, bands at 7 k-points, spin-polarised): 9.9 to 11 min each on 32 vCPUs (Intel Xeon).", "PBEsol+U single point, 2 runs (36 atoms, 4 k-points, spin-polarised): 49 to 54 s each on 4 vCPUs (Intel Xeon).", "PBEsol+U search for the lowest filling of the orbitals (36 atoms, 4 k-points, spin-polarised, light settings): 1.9 min on 4 vCPUs (Intel Xeon).", "r²SCAN+U single point with independent-particle optics, 2 runs (36 atoms, 64 k-points, spin-polarised): 46 s (1 k-point for the optics, 123 empty bands) and 40 min (192 empty bands, k·p interpolation between the k-points) on 16 vCPUs (AMD EPYC).", "Together these used 22 vCPU-hours."]}}